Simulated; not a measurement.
{"formula": "CuAl0.125In0.875S2", "space_group": "I-42d", "property": "random alloy", "of": {"alloy": "CuAl1-xInxS2", "x": 0.875}, "method": {"name": "r²SCAN on a special quasirandom cell of 128 atoms, at 0 K and without the entropy of mixing; the gap is HSE06's without spin–orbit coupling, self-consistent on one k-point, plus what a dense mesh adds in the end members, and with degenerate band edges averaged", "program": "The DFT code, and icet 4.0 for the arrangement", "known_error": "In our tests on 14 alloys of tetrahedral semiconductors, the gap (with spin–orbit coupling, where that was calculated) was on average 0.2 eV narrower than the measured one (mostly at low temperature); and six alloys' interaction parameters lay on average 0.03 eV from those fitted to phase diagrams, usually above."}, "notes": ["The gap with spin–orbit coupling is HSE06's, less the 0.02 eV that the coupling takes from the end members' gaps in r²SCAN, in proportion.", "In our tests two codes' mixing energies differed by up to 1.3 meV per atom, which here would be 0.05 eV in the interaction parameter.", "The cell holds only 4 Al atoms, so it is a rough stand-in for a random alloy, above all for the bowing.", "The distances are means over each shared site's 4 nearest atoms.", "The formation energy is relative to fcc Cu, fcc Al, tetragonal In and orthorhombic S₈."], "structure": {"cell": {"a": 5.491, "c": 11.058}, "sites": [["Cu", "4a", 0, 0, 0], [{"Al": 0.125, "In": 0.875}, "4b", 0, 0, 0.5], ["S", "8d", 0.2261, 0.25, 0.125]], "relaxed_in": "r²SCAN", "starting_structure": "one between the relaxed CuAlS2 and CuInS2, both begun in the structure of CuAlS2, which is a measured one from the Crystallography Open Database"}, "values": {"band_gap_eV": 1.38, "band_gap_with_spin_orbit_eV": 1.36, "gap_type": "direct", "valence_top_at": "Γ", "conduction_bottom_at": "Γ", "bowing_at_this_x_eV": 0.61, "end_members_gaps_in_this_structure_eV": {"CuAlS2": 3.16, "CuInS2": 1.2}, "mixing_energy_meV_per_atom": 4.0, "interaction_parameter_eV_per_shared_site": 0.146, "formation_energy_eV_per_atom": -0.678, "density_g_per_cm3": 4.61, "volume_Å3_per_atom": 20.84, "volume_above_vegards_law_percent": 0.0, "mean_nearest_neighbour_distances_Å": {"Al–S": 2.29, "In–S": 2.49}}, "ground_state": {"method": "r²SCAN", "program": "dft", "energy_above_hull_meV_per_atom": 4}, "notes_on_the_results": {"notes": ["The structure is the supercell's average, in CuAlS2's symmetry, and the atoms lie up to 0.21 Å from its sites. A learned potential took the relaxation's first steps, and DFT finished it."]}, "run_times": {"this_property": ["r²SCAN single point, 3 runs (8 atoms): from 7 s (128 k-points) to 10 s (245 k-points) on 4 vCPUs (AMD EPYC), summing to 26 s.", "r²SCAN relaxation (8 atoms, 75 k-points, 4 steps): 9 s on 4 vCPUs (AMD EPYC).", "r²SCAN single point with band energies, 3 runs (8 atoms): from 6 s (75 k-points, bands at 11 k-points) to 11 s (75 k-points, bands at 61 k-points) on 4 vCPUs (AMD EPYC), summing to 24 s.", "The learned potential PET-MAD, first guess at the structure, which DFT may not use (8 atoms): 16 s on 4 vCPUs (AMD EPYC).", "r²SCAN single point, 8 runs (8 atoms): from 6 s (75 k-points, light settings) to 12 s (128 k-points) on 4 vCPUs (AMD EPYC), summing to 73 s.", "r²SCAN relaxation, 2 runs (8 atoms): 9 s (75 k-points, 5 steps) and 12 s (147 k-points, 4 steps) on 4 vCPUs (AMD EPYC).", "r²SCAN relaxation (128 atoms, 2×2×2 k-mesh, 4 steps): 3.0 min on 16 vCPUs (AMD EPYC).", "r²SCAN single point with band energies, 3 runs (8 atoms): from 7 s (16 k-points, bands at 2 k-points) to 22 s (147 k-points, bands at 90 k-points) on 4 vCPUs (AMD EPYC), summing to 37 s.", "r²SCAN single point with band energies (128 atoms, 1 k-point, bands at 1 k-point): 30 s on 16 vCPUs (AMD EPYC).", "The learned potential PET-MAD, relaxations of the shaken end members, with the choice of their supercell (128 atoms): 84 s on 4 vCPUs (AMD EPYC).", "HSE06 single point with band energies, 2 runs (8 atoms, bands at 2 k-points): 13 s (75 k-points) and 18 s (16 k-points) on 16 vCPUs (AMD EPYC).", "HSE06 single point with band energies, 2 runs (8 atoms, bands at 2 k-points): 20 s (16 k-points) and 22 s (5×5×5 k-mesh) on 16 vCPUs (AMD EPYC).", "icet and the learned potential PET-MAD, search for a special quasirandom structure, and its relaxation to start DFT from (128 atoms): 63 s on 4 vCPUs (AMD EPYC).", "r²SCAN+SOC single point with band energies (8 atoms, 16 k-points, bands at 2 k-points): 15 s on 4 vCPUs (AMD EPYC).", "r²SCAN+SOC single point with band energies (8 atoms, 16 k-points, bands at 2 k-points): 19 s on 4 vCPUs (AMD EPYC).", "HSE06 single point with unfolded bands (128 atoms, 1 k-point, bands at 1 k-point): 27 min on 32 vCPUs (AMD EPYC).", "Together these used 16 vCPU-hours.", "Its runs, timed or not, include those on its pure end members."]}}